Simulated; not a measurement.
{"formula": "CuZn(SO4)2", "space_group": "P2_1/c", "property": "relaxed structure and formation energy", "method": {"name": "r²SCAN", "program": "dft", "known_error": "On oxides and halides in our tests, it missed measured formation enthalpies by 0.07 eV per atom and volumes by 1% on average. Its competing phases and elements may have used any of our builds. Put on one zero, their energies agreed within 0.13 meV per atom in nine of ten, but about one magnetic run in fifty ended in another state."}, "notes": ["A learned potential took the relaxation's first steps, and DFT finished it. No distortion of lower symmetry was looked for, except any that an order of spins or orbitals brings, so the crystal may be unstable against one.", "The hull is built from a list of measured and predicted phases of these elements, in the same method. Most of those were relaxed by a learned potential and then loosely by DFT, which in a few left the potential's cell as it was.", "In our tests the cohesive energies of 22 transition metals missed by 0.4 eV per atom on average, and a compound carries its elements' errors in proportion.", "A label such as O1 counts that element's sites, in the structure's order.", "Through its 6 O, Cu shares edges with 2 Zn, and corners with 6 S. Through its 6 O, Zn shares edges with 2 Cu, and corners with 6 S. Through its 4 O, S shares corners with 3 Cu and 3 Zn.", "Our list of phases has no other structure of this formula, so none was compared.", "r²SCAN can choose the wrong magnetic order, or give one to a crystal that really has none."], "caution": "Some of these results are doubtful; see the notes after them.", "structure": {"cell": {"a": 4.84, "b": 8.463, "c": 7.94, "beta": 122.04}, "sites": [["Cu", "2a", 0, 0, 0], ["Zn", "2d", 0.5, 0, 0.5], ["S", "4e", 0.1871, 0.1825, 0.7262], ["O", "4e", 0.124, 0.6364, 0.9496], ["O", "4e", 0.1844, 0.1385, 0.2404], ["O", "4e", 0.2354, 0.122, 0.9141], ["O", "4e", 0.4643, 0.1324, 0.7119]], "relaxed_in": "r²SCAN", "before_relaxation": {"source": "a guess, made by putting other elements into another crystal's structure, and relaxing or resizing it with learned potentials", "space_group": "P2_1/c", "cell": {"a": 4.875, "b": 8.441, "c": 7.933, "beta": 121.66}, "sites": [["Cu", "2a", 0, 0, 0], ["Zn", "2d", 0.5, 0, 0.5], ["S", "4e", 0.1836, 0.1839, 0.7266], ["O", "4e", 0.1266, 0.6384, 0.9461], ["O", "4e", 0.1835, 0.1358, 0.2401], ["O", "4e", 0.2327, 0.128, 0.9171], ["O", "4e", 0.4548, 0.1312, 0.7098]]}}, "values": {"formation_energy_eV_per_atom": -1.402, "energy_above_hull_meV_per_atom": 0, "cohesive_energy_eV_per_atom": 4.24, "band_gap_eV": 1.61, "gap_is_direct": false, "least_direct_gap_eV": 1.64, "density_g_per_cm3": 3.87, "volume_Å3_per_atom": 11.48, "magnetic_order": "antiferromagnetic", "kind_of_order_is_decided_in_this_method": true, "net_moment_μB_per_formula_unit": 0.0, "dimensions_of_bonding": 3, "is_polar": false, "nearest_neighbours_Å": {"S–O": 1.46, "Cu–O": 1.91, "Zn–O": 2.01}, "neighbours": {"Cu": "6 O (2 at 1.91, 2 at 2.00 and 2 at 2.63 Å)", "Zn": "6 O (2 at 2.01, 2 at 2.10 and 2 at 2.15 Å) [ZnO₆ octahedron, angles 81 to 99°]", "S": "4 O (1 at 1.46, 2 at 1.47 and 1 at 1.52 Å)", "O1": "1 S at 1.46 Å and 1 Zn at 2.01 Å (S–O–Zn 135°)", "O2": "1 S at 1.52 Å, 1 Cu at 2.00 Å and 1 Zn at 2.15 Å", "O3": "1 S at 1.47 Å and 1 Cu at 1.91 Å (S–O–Cu 138°)", "O4": "1 S at 1.47 Å, 1 Zn at 2.10 Å (S–O–Zn 133°) and 1 Cu at 2.63 Å"}, "shortest_distances_of_other_pairs_Å": {"Cu–Zn": 3.38}, "lowest_mixture_of_other_formulas": [{"formula": "CuSO4", "space_group": "Pnma", "share_of_atoms": 0.5, "formation_energy_eV_per_atom": -1.219, "structure_is_from": "the Materials Project"}, {"formula": "ZnSO4", "space_group": "Cmcm", "share_of_atoms": 0.5, "formation_energy_eV_per_atom": -1.568, "structure_is_by_analogy": true}], "energy_above_that_mixture_meV_per_atom": -8}, "notes_on_the_results": {"notes": ["The formation energy is relative to fcc Cu, hcp Zn, orthorhombic S₈ and O₂ molecules.", "The ZnSO₄ in the mixture lies 2 meV per atom below a measured form, which is in space group Pnma (COD 9009831).", "The relaxed crystal is itself among the listed phases, one built by analogy with a form of CuMgS₂O₈.", "The band gap is indirect, from a point near k = (0.47, 0.17, −0.36) to a point near k = (0.21, 0.49, −0.51). The least direct gap lies at the zone-boundary point k = (0.5, 0.5, −0.5). Here k is in the reciprocal axes of the conventional cell.", "Without a U, the gap in r²SCAN of a compound with moments on an open d shell can be several times too narrow."]}, "run_times": {"relaxation_and_ground_state": ["The learned potential PET-MAD, first guess at the structure, which DFT may not use (24 atoms): 18 s on 4 vCPUs (AMD EPYC).", "r²SCAN single point, 3 runs (24 atoms, 36 k-points): from 10 s (light settings) to 31 s (spin-polarised) on 4 vCPUs (AMD EPYC), summing to 58 s.", "r²SCAN single point, 13 runs (spin-polarised): from 7 s (24 atoms, 40 k-points, light settings) to 25 s (24 atoms, 144 k-points) on 16 vCPUs, summing to 2.8 min.", "r²SCAN relaxation (24 atoms, 36 k-points, spin-polarised, 6 steps): 20 s on 16 vCPUs (AMD EPYC).", "r²SCAN single point with band energies, 3 runs (24 atoms, 144 k-points, spin-polarised): from 24 s (bands at 17 k-points) to 39 s (bands at 103 k-points) on 16 vCPUs (AMD EPYC), summing to 1.7 min.", "Together these used 82 vCPU-minutes."]}}